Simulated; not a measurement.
{"formula": "WOBr4", "space_group": "I4", "property": "point defect", "of": {"defect": "Nb on W's site"}, "method": {"name": "HSE06 supercell at one k-point, with the atoms held where r²SCAN+rVV10 left them after a search in PBEsol, and corrected for its size", "program": "VASP 6.6.1, with our DFT code for the band gap and the permittivities, and pydefect 0.10.1 for the correction", "known_error": "Only two deep acceptors' levels were checked, which were 0.06 and 0.13 eV deeper than measured; it binds localised holes less deeply than our study in r²SCAN, by up to 2 eV in the widest gaps."}, "notes": ["Charges from +1 to −1 were calculated, in a supercell of 48 atoms whose images lie 11.9 Å apart. There, at one mean-value k-point, away from Γ, VASP relaxed nine defect structures with PBEsol, and then, with r²SCAN+rVV10, the best at each charge that the defect held. A relaxation stops, often at its first step in the second functional, once it is predicted to gain under 4 meV more in the first or 8 meV in the second, and that gain is counted. One that runs out of steps may have up to 50 meV left. The size correction (after Kumagai and Oba) uses a static permittivity of 8.2 to 9.4 by axis.", "Where Nb has a partly filled d or f shell, its levels are less sure, since its structures and spins come from semilocal functionals, and a hybrid too can misplace such a shell.", "Only the nearest neighbours are listed, so longer bonds may be left out.", "The remaining notes are on the crystal's structure and ground state.", "The gap of a halide in r²SCAN+rVV10 is typically 25 to 35% too narrow, by our tests.", "With spin–orbit coupling a gap in r²SCAN+rVV10 is usually too narrow, so it needn't be nearer the real one than the gap without."], "values": {"host_band_gap_eV": 1.8, "stable_charges": [0, -1], "further_charges_may_be_stable": true, "transition_levels": [{"charges": "0/-1", "above_valence_band_eV": 0.81, "below_conduction_band_eV": 0.99}]}, "structure": {"cell": {"a": 9.03, "c": 3.85}, "sites": [["W", "2a", 0, 0, 0], ["O", "2a", 0, 0, 0.4557], ["Br", "8c", 0.0715, 0.7388, 0.9377]], "relaxed_in": "r²SCAN+rVV10", "starting_structure": "a calculated one from the Materials Project"}, "ground_state": {"method": "r²SCAN+rVV10", "program": "our DFT code", "energy_above_hull_meV_per_atom": 0, "magnetic_order": "none"}, "notes_on_the_results": {"notes": ["VASP then ran HSE06 on three of the defect's structures and on the perfect cell, with the atoms held. Those are the states that were stable in r²SCAN or might become so, with any other spin that lay lowest in PBEsol but that neither of the two could hold, and the hybrid hasn't tested any other charge. The valence-band top is the perfect cell's highest level, moved by r²SCAN's step from its k-point to the true top, and the gap of 1.8 eV is HSE06's by our DFT code. These values leave out spin–orbit coupling, which narrows the ground state's gap by 0.21 eV.", "As the Fermi level rises through the gap, the defect's charge goes from 0 to −1. (0/−1) lies 0.81 eV above the valence-band top and 0.99 eV below the conduction-band bottom. No positive state was found to be stable in the gap (but no starting structure put a second hole into the first one's distortion).", "Counting from the valence-band top, the study from r²SCAN+rVV10's energies, in the same gap, has (0/−1) at 0.92 eV. That study's energy at a charge of 0 isn't plain r²SCAN's, whose self-interaction tends to spread a carrier. The trapped hole's energy is taken from its orbital, as calculated in the same structure without that carrier.", "At a charge of −1, it has 2 O at 1.84 to 2.18 Å and 4 Br at 2.54 Å, where W had 2 O at 1.75 to 2.10 Å and 4 Br at 2.46 Å. At a charge of 0, with one unpaired electron and 84% of the atoms' spin on two Br, it has 2 O at 1.82 to 2.17 Å and 4 Br at 2.45 to 2.63 Å, where W had 2 O at 1.75 to 2.10 Å and 4 Br at 2.46 Å, and lies 0.3 Å off the site.", "With self-interaction taken out, the study in r²SCAN traps a hole 0.92 eV from the valence-band top, at a charge of 0. Methods can differ by half an eV or more on such a carrier, even on one structure."]}, "run_times": {"this_property": ["Our DFT code, r²SCAN single point, 2 runs (6 atoms): 5 s (81 k-points) and 14 s (320 k-points) on 4 vCPUs (AMD EPYC).", "Our DFT code, r²SCAN single point with band energies, 2 runs (6 atoms, 81 k-points): 7 s (bands at 18 k-points) and 14 s (bands at 79 k-points) on 4 vCPUs (AMD EPYC).", "Our DFT code, HSE06 single point with band energies (6 atoms, 162 k-points, bands at 1 k-point): 37 s on 16 vCPUs (AMD EPYC).", "Our DFT code, r²SCAN single point with band energies (6 atoms, 192 k-points, bands at 4 k-points): 12 s on 4 vCPUs (Intel Xeon).", "Our DFT code, r²SCAN DFPT Γ-point phonons, permittivity and Born charges with their ground state (6 atoms, 160 k-points, further k-points of its own for the field's response): 20 s on 16 vCPUs (Intel Xeon).", "pydefect, finite-size charge corrections, 15 runs: 2 to 3 s each on 4 vCPUs, summing to 32 s.", "Its runs, timed or not, include those on the perfect crystal, and the semilocal search for the defect's structures."]}}